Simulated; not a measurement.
{"formula": "FrUI6", "space_group": "C2", "property": "altermagnetism and spin splitting", "method": {"name": "r²SCAN+U (U = 1 eV on uranium)", "program": "dft", "known_error": "Its classing of a given order agreed with a second analysis for all 137 antiferromagnets in our tests, so it is as sure as the calculated order and structure."}, "notes": ["These values belong to the calculated collinear order, which may well not be the real one, and another order would have others.", "In the calculated order, spins are opposed in all of the U–U pairs at 7.41 Å and in none at 7.75 Å. The real crystal's pattern can be another.", "The values leave out spin–orbit coupling.", "The remaining notes are on the crystal's structure and ground state.", "Nearly all the compounds of Fr from which the hull is built are copies of like elements' compounds, so a missing competing phase is likelier than usual.", "The moments on uranium are the spins alone, without the orbital moment, which opposes the spin and is usually as large or larger. The real moments on uranium, and their order, may be quite different, or they may vanish.", "In our tests on UO₂, CeO₂ and CeF₃, the gap in r²SCAN+U was about 1 to 3 eV too narrow (against the measured gaps in Chen and Kaltsoyannis, J. Phys. Chem. C 126, 11426, 2022; Lukens et al., Chemical Science, 2023; and Itoh et al., Journal of Luminescence, 2009).", "r²SCAN+U can choose the wrong magnetic order, or give one to a crystal that really has none."], "caution": "The crystal's structure or ground state is in some doubt; see the notes after the results.", "structure": {"cell": {"a": 7.409, "b": 15.518, "c": 7.753, "beta": 97.08}, "sites": [["Fr", "2a", 0, 0, 0], ["U", "2b", 0, 0.2798, 0.5], ["I", "4c", 0.2774, -0.0845, 0.6316], ["I", "4c", 0.2355, 0.1499, 0.3683], ["I", "4c", 0.2372, 0.2753, 0.8342]], "relaxed_in": "r²SCAN+U (U = 1 eV on uranium)", "starting_structure": "a guess, made by putting other elements into another crystal's structure, with its cell estimated from like compounds, by learned potentials and a fit to DFT's volumes"}, "values": {"is_altermagnet": false, "largest_spin_moment_within_a_sphere_μB": 1.55}, "ground_state": {"method": "r²SCAN+U", "program": "dft", "energy_above_hull_meV_per_atom": 53, "magnetic_order": "antiferromagnetic"}, "notes_on_the_results": {"notes": ["It isn't an altermagnet, since a translation takes one spin's atoms to the other's, which makes the two spins' bands the same at every k-point. None of the orders that were searched is one.", "The remaining notes are on the crystal's structure and ground state.", "The crystal's relaxation moved far from the starting structure.", "Another structure of this formula, one built by analogy with a form of CsUI₆, in space group C2/m, lies 25 meV per atom below the crystal."]}}